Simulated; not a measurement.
{"kind": "the pinning of a ferroelectric domain wall by a point defect", "material": "Hf₀.₅Zr₀.₅O₂ (ordered, in planes that alternate along c)", "phase": "the polar orthorhombic phase (Pca2₁), with its long axis a, its polar and spacer layers of oxygen stacked along b, and its polar axis c. Its non-polar parent is taken as the cubic fluorite", "condition": "on its own relaxed lattice", "wall": "180° wall on (010), with the tetragonal pattern reversed and the polar layers in register, which is locally Pbca", "domains": "B is A under the operation (a,b,−c) about a cation's site of the cubic fluorite. The tetragonal pattern is the oxygen columns' alternating shift along a.", "route": "As the wall moves, the threefold oxygens pass through the cations' plane, into the next tetrahedron along c. A layer that is half switched shears towards the monoclinic phase, and isn't counted as a form of this wall.", "defect": "F in place of O, with a charge of +1", "site": "at (0.25, 0.25, 0.25) of the non-polar parent's cell. The oxygen's site has 4 cation neighbours in A and 4 in B", "method": "Plane-wave PAW DFT at 0 K, with no applied field and no zero-point energy, in our DFT code, whose builds are named with the runs below. The main method is r²SCAN+rVV10, on whose forces the structures were relaxed. The periodic cell has 168 sites and two walls, and is 35 Å long. Its vectors are held at the clean cell's, midway through a step. The defect repeats every 7.3 Å along the wall, one to 53 Å², and every energy is for that area. A uniform background balances its charge, with no correction. Its images make a charged sheet, whose field can attract a wall that is more polarisable than a domain. One wall was put at 4 places, 5.0 Å apart. At each, the defect began on its own site, wherever the switching had carried that, and its diffusion wasn't searched. Deep in a domain the defect lies 10.1 Å or more from either wall. Each time DFT relaxed it, the learned potential PET-MAD then relaxed 11 shaken copies, and DFT tried the lowest other forms that it found, and those from the wall's other places, if any. PET-MAD also relaxed up to 12 starts each time with one nearby oxygen moved by about 1 Å. DFT tried up to three low forms from those, and any like forms from the other places, short of a hop, which lowered none of the structures. A wall's stated distance leaves out any slide or lean of under a fifth of a step. At its lowest place, the host's moves and any empty site count from a clean cell whose wall lies only about there, which can shift them by 0.1 Å or more. A climbing elastic band joins each place to the next. It began on the clean wall's path, and on another too where PET-MAD found a lower one from other orders of the moving rows. The values in r²SCAN, PBEsol, LDA and HSE06 are single points on the main method's structures, stretched to each one's own lattice, which tend to agree better than separate relaxations would. Our DFT code's energies are on a shifted 2×2×1 k-mesh, at a cutoff of 540 eV (510 in HSE06). Its search for lower electronic states was on for each of those points, which were closed shells, without spin.", "numerical_checks": "For 55 cases in AlN, GaN and ZnO, a cell of 1.5 or 2 times the area, with longer columns, changed 54 bindings by 0.012 eV on average (7% of their mean size, and 0.15 eV at most, though some under 0.04 eV rose by half or more), and one by 0.22 eV, or 46% (GaN's N vacancy with a charge of +3, which took another form in the wider cell). But the barrier through the defect, less the clean wall's, fell in 46 of the 47 that have one, on average by about 100% of its mean size, and in nine enough to change its sign. For three defects in PbTiO₃, at 2.25 times the area, those two changes were 27% and 87%. For six at HfO₂'s Pbca wall, at twice the area, they were 7% and 104%, and for a charged vacancy the second changed sign. At another of HfO₂'s (010) walls three bindings fell by 8 to 38%, most for a charged vacancy that had held the wall partway through a step. So barriers, and such bindings, hold only for the cell that is named. Other walls of fluorites, and the niobates, hadn't been compared so. In 16 cases VASP's bindings on the same structures differed by 4% on average. Three times as many shaken copies changed none of 15 defects in AlN, HfO₂ and PbTiO₃ by over 1 meV, but shakes can miss a lower form altogether. Only fluorites can have had such starts, and the method says if they did. ", "series": ["The 180° wall on (010), with the tetragonal pattern reversed and the polar layers in register, which is locally Pbca, moving so that the threefold oxygens pass through the cations' plane, into the next tetrahedron along c, in Hf₀.₅Zr₀.₅O₂ (ordered, in planes that alternate along c), on its own relaxed lattice, with a defect at (0.25, 0.25, 0.25) of the non-polar parent's cell, in a supercell of 168 sites, changing the defect", "The 180° wall on (010), with the tetragonal pattern reversed and the polar layers in register, which is locally Pbca, moving so that the threefold oxygens pass through the cations' plane, into the next tetrahedron along c, with F in place of O, with a charge of +1, at (0.25, 0.25, 0.25) of the non-polar parent's cell, in a supercell of 168 sites, changing the crystal"], "lab_check": "No measured wall energy, barrier or binding energy was found for HfO₂ or ZrO₂, so these values are unchecked. Of the first twelve 180° walls calculated in Hf₀.₅Zr₀.₅O₂, the main method's lowest is the one that is locally Pbca, which is the one that has been imaged (PMC8814215). That is a weak test, since earlier calculations agree. A preprint's line scans find more La at two of HfO₂'s walls than in the domains (arXiv:2603.15041), and our mark, set beforehand, was that La paired with a vacancy binds by over 0.05 eV at more than half of the walls. It does so at four of the six that were calculated, one of them by only 0.07 eV, and the other two give no binding, since the vacancy hops. That too is weak, as it tests only a sign, and our rule for telling a hop was settled after those runs.", "frame": "The wall lies in the xy plane, with the domain A above it and B below, and a step moves it upwards, so that B grows. From the non-polar parent, A's cations are shifted against its anions towards +x, and B's towards −x, and at a 90° wall both towards +z as well. A row is a line of atoms along x.", "meanings": "The binding energy is how far the lowest of the wall's places lies below the defect deep in the domain that it prefers. It's about zero or negative for a defect that repels the wall. It's counted from the named site, and another may be far lower even in a domain. The highest climb is the largest rise from any place to a later one as the wall passes, where steps beyond those calculated are taken to have the clean barrier.", "binding_energy_eV": {"r²SCAN+rVV10": 0.0, "r²SCAN": 0.002, "PBEsol": 0.001, "LDA": 0.0, "HSE06": 0.003}, "energy_deep_in_B_less_that_deep_in_A_eV": {"r²SCAN+rVV10": -0.013, "r²SCAN": -0.014, "PBEsol": -0.009, "LDA": -0.016, "HSE06": -0.006}, "clean_wall's_barrier_eV": {"r²SCAN+rVV10": 0.743, "r²SCAN": 0.774, "PBEsol": 0.729, "LDA": 0.766, "HSE06": 0.849}, "barrier_of_the_step_through_the_defect_upwards_and_downwards_eV": {"r²SCAN+rVV10": [0.834, 0.86], "r²SCAN": [0.865, 0.901], "PBEsol": [0.81, 0.838], "LDA": [0.847, 0.87], "HSE06": [0.938, 0.98]}, "highest_climb_to_pass_the_defect_upwards_and_downwards_eV": {"r²SCAN+rVV10": [0.864, 0.877], "r²SCAN": [0.904, 0.919], "PBEsol": [0.845, 0.854], "LDA": [0.869, 0.884], "HSE06": [0.99, 0.999]}, "agreement": "Every method puts the defect's binding energy to the wall within 0.02 of zero. The methods agree on the sign of the barrier of the step through the defect, as the mean of its two directions, less the clean wall's, and span 16% of the largest value. The methods agree on the sign of the highest climb to pass the defect, in the harder direction, less the clean wall's barrier, and span 21% of the largest value.", "as_the_wall_passes": {"states": ["defect deep in A", "wall 5.0 Å below the defect", "top of band 1", "wall 0.0 Å below the defect", "top of band 2", "wall 5.0 Å above the defect", "top of band 3", "wall 10.1 Å above the defect", "defect deep in B"], "energies_eV": {"r²SCAN+rVV10": [0.0, 0.013, 0.832, 0.03, 0.864, 0.004, 0.803, -0.013, -0.013], "r²SCAN": [0.0, 0.014, 0.875, 0.038, 0.904, 0.003, 0.837, -0.016, -0.014], "PBEsol": [0.0, 0.013, 0.813, 0.035, 0.845, 0.006, 0.794, -0.01, -0.009], "LDA": [0.0, 0.012, 0.825, 0.021, 0.869, -0.001, 0.823, -0.016, -0.016], "HSE06": [0.0, 0.016, 0.965, 0.052, 0.99, 0.01, 0.923, -0.009, -0.006]}}, "in_r²SCAN+rVV10": {"clean_wall_energy_mJ_per_m2": -31, "single_domain": {"lattice_Å": {"a": 5.251, "b": 5.039, "c": 5.063}, "change_of_polarisation_as_the_wall_passes_by_Berry_phases_µC_per_cm2": 134.4}, "deep_in_A": {"F in place of O": {"distances_to_the_nearest_counter_ions_Å": [2.19, 2.25, 2.33, 2.38], "Bader_charge": -0.82}, "furthest_move_of_a_host_atom": "Hf, by 0.15 Å"}, "deep_in_B": {"F in place of O": {"distances_to_the_nearest_counter_ions_Å": [2.17, 2.28, 2.33, 2.38], "Bader_charge": -0.82}, "furthest_move_of_a_host_atom": "Zr, by 0.17 Å"}, "at_the_lowest_of_the_wall's_places": {"F in place of O": {"distances_to_the_nearest_counter_ions_Å": [2.17, 2.28, 2.33, 2.38], "Bader_charge": -0.82}, "furthest_move_of_a_host_atom": "Zr, by 0.17 Å"}}, "from_the_last_filled_level_to_the_first_empty_one_on_the_k-mesh_deep_in_A_deep_in_B_and_at_the_lowest_place_eV": {"about": "The charged sheet bends the bands across this cell, which can narrow these by 1 eV or more, and in a squat cell its images can widen them. So they're neither the crystal's gap nor a lone defect's level.", "r²SCAN+rVV10": [4.4, 4.37, 4.36], "HSE06": [5.47, 5.45, 5.44], "with_the_walls_and_no_defect": {"r²SCAN+rVV10": 4.6, "HSE06": 5.72}}, "structure_in_r²SCAN+rVV10": {"about": "The atoms within 3.9 Å of the defect at the lowest of the wall's places, in Å from it.", "atoms": ["F 0.000 0.000 0.000", "Hf -1.321 1.394 1.015", "Zr 1.319 1.085 -1.514", "Zr 1.289 -1.653 1.011", "Hf -1.326 -1.320 -1.471", "O -2.473 -0.244 -0.033", "O 0.510 -0.730 -2.332", "O 2.486 -0.234 -0.048", "O -0.019 2.567 -0.431", "O -0.024 -2.590 -0.380", "O 0.522 1.842 1.908", "O 0.484 -0.759 2.621", "O -2.000 0.455 -2.414", "O -2.016 0.448 2.642", "O -2.536 2.383 -0.397", "O 2.539 2.391 -0.422", "O -2.004 -2.185 1.967", "O 0.503 1.870 -3.147", "O -2.524 -2.859 -0.422", "O 2.527 -2.868 -0.397"]}, "run_times": ["r²SCAN+rVV10 relaxation of the unit cell in our DFT code, with starts or steps proposed by the learned potential PET-MAD, and its Berry phases (12 atoms): 55 s on 8 vCPUs (AMD EPYC).", "r²SCAN+rVV10 relaxations and elastic bands of a clean wall in our DFT code, with starts or steps proposed by the learned potential PET-MAD (84 atoms): 2,424 s on 8 vCPUs (AMD EPYC).", "r²SCAN+rVV10 single points in our DFT code, with a search for lower electronic states (84 atoms): 437 s on 8 vCPUs (AMD EPYC).", "r²SCAN+rVV10 relaxations and elastic bands of the clean wall in the defect's cell, in our DFT code, with starts or steps proposed by the learned potential PET-MAD (168 atoms): 2,375 s on 16 vCPUs (AMD EPYC).", "r²SCAN+rVV10 relaxations of the defect with the wall at one place, in our DFT code, with starts or steps proposed by the learned potential PET-MAD, 6 runs (168 atoms): 185 to 405 s each on 16 vCPUs (AMD EPYC, Intel Xeon, Intel Xeon 6975P-C).", "r²SCAN+rVV10 relaxations in our DFT code, where the defect's forms at the wall's places differed, from each other's: 11 s on 16 vCPUs (AMD EPYC).", "a search by the learned potential PET-MAD for forms of the defect with one anion moved far, and r²SCAN+rVV10 relaxations in our DFT code of any low ones, 6 runs: 87 to 231 s each on 16 vCPUs (AMD EPYC, AMD EPYC 9755, Intel Xeon).", "r²SCAN+rVV10 elastic bands of one step of the wall, in our DFT code, with starts or steps proposed by the learned potential PET-MAD, 3 runs (168 atoms): 1,364 to 1,642 s each on 16 vCPUs (AMD EPYC, Intel Xeon Platinum 8488C).", "r²SCAN+rVV10 single points in our DFT code, with a search for lower electronic states, 2 runs (168 atoms): 890 to 1,167 s each on 16 vCPUs (AMD EPYC).", "r²SCAN relaxation of the unit cell in our DFT code, with starts or steps proposed by the learned potential PET-MAD, and its Berry phases (12 atoms): 61 s on 8 vCPUs (AMD EPYC).", "r²SCAN single points in our DFT code, with a search for lower electronic states, 2 runs (168 atoms): 510 to 1,224 s each on 16 vCPUs (AMD EPYC, Intel Xeon).", "PBEsol relaxation of the unit cell in our DFT code, with starts or steps proposed by the learned potential PET-MAD, and its Berry phases (12 atoms): 62 s on 8 vCPUs (AMD EPYC).", "PBEsol single points in our DFT code, with a search for lower electronic states, 2 runs (168 atoms): 117 to 316 s each on 16 vCPUs (AMD EPYC, Intel Xeon).", "LDA relaxation of the unit cell in our DFT code, with starts or steps proposed by the learned potential PET-MAD, and its Berry phases (12 atoms): 55 s on 8 vCPUs (AMD EPYC).", "LDA single points in our DFT code, with a search for lower electronic states, 2 runs (168 atoms): 130 to 251 s each on 16 vCPUs (AMD EPYC).", "HSE06 relaxation of the unit cell in our DFT code, with starts or steps proposed by the learned potential PET-MAD (12 atoms): 60 s on 8 vCPUs (AMD EPYC).", "HSE06 single points in our DFT code, with a search for lower electronic states (168 atoms): 93 s on one H200.", "HSE06 single points in our DFT code, with a search for lower electronic states (168 atoms): 19,198 s on 16 vCPUs (Intel Xeon)."]}